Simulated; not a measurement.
{"formula": "Cr4As3", "space_group": "Cm", "property": "a calculation that gave no result", "of": {"calculation": "small strains"}, "method": {"name": "small strains, for the crystal as relaxed in r²SCAN", "program": "The DFT code for the ground state"}, "notes": ["The remaining notes are on the crystal's structure and ground state.", "r²SCAN puts the magnetic metals Cr, Fe and Co too low in energy beside many of their compounds, so one that has been made can seem unstable, most of all where that element is among its competing phases.", "r²SCAN can give a metal moments that are too large, or that the real one lacks, and can choose the wrong order.", "r²SCAN's large moments on Cr made several metals' volumes over 5% too large in our tests."], "caution": "The crystal's structure or ground state is in some doubt; see the notes after the results.", "structure": {"cell": {"a": 13.219, "b": 3.666, "c": 9.671, "beta": 103.64}, "sites": [["Cr", "2a", 0, 0, 0], ["Cr", "2a", 0.0008, 0, 0.5097], ["Cr", "2a", 0.223, 0, 0.654], ["Cr", "2a", 0.3509, 0, 0.0442], ["Cr", "2a", 0.4364, 0, 0.7728], ["Cr", "2a", 0.5667, 0, 0.214], ["Cr", "2a", 0.6565, 0, 0.9545], ["Cr", "2a", 0.7757, 0, 0.3352], ["As", "2a", 0.0716, 0, 0.7779], ["As", "2a", 0.1889, 0, 0.1516], ["As", "2a", 0.3605, 0, 0.5064], ["As", "2a", 0.6364, 0, 0.4847], ["As", "2a", 0.8137, 0, 0.8389], ["As", "2a", 0.936, 0, 0.2311]], "relaxed_in": "r²SCAN", "starting_structure": "a measured one from the Crystallography Open Database"}, "ground_state": {"method": "r²SCAN", "program": "dft", "energy_above_hull_meV_per_atom": 40, "magnetic_order": "antiferromagnetic"}, "notes_on_the_results": {"notes": ["A strained cell's calculation didn't finish.", "The remaining notes are on the crystal's structure and ground state.", "Its volume ends 7% larger than in the measured structure from which it began, which is beyond the usual error.", "Against the structure on which the magnetic orders were first compared, the lowest one's relaxation strains the crystal by up to 3.5% and shifts atoms by up to 0.11 Å."]}, "run_times": {"this_calculation": ["r²SCAN relaxation in a fixed cell for the elastic constants, out of memory (28 atoms, 13×13×13 k-mesh, spin-polarised): 66 s on 16 vCPUs (AMD EPYC)."]}}